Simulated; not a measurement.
{"formula": "Sc2Mo3O12", "space_group": "Pbcn", "property": "point defect", "of": {"defect": "Nb on Mo's site", "site": ["Mo", "8d", 0.1447, 0.3968, 0.3804]}, "method": {"name": "DD-RSH-CAM supercell at one k-point, with the atoms held where r²SCAN left them after a search in PBEsol, and corrected for its size", "program": "VASP 6.6.1, with our DFT code for the band gap and the permittivities, and pydefect 0.10.1 for the correction", "known_error": "Four deep acceptors' levels were 0.4 to 1.2 eV deeper than measured."}, "notes": ["VASP then ran DD-RSH-CAM on five of the defect's structures and on the perfect cell, with the atoms held. Those are the states that were stable in r²SCAN or might become so, with any other spin that lay lowest in PBEsol but that neither of the two could hold, and the hybrid hasn't tested any other charge. The valence-band top is the perfect cell's highest level, moved by r²SCAN's step from its k-point to the true top, and the gap of 7.4 eV is DD-RSH-CAM's by our DFT code. DD-RSH-CAM's share of exact exchange falls from 100% at short range to 31% at long range, which is the inverse of the crystal's electronic permittivity, and is half way between at 0.4 Å. Where a band edge is made of d levels whose shell isn't full, DD-RSH-CAM's gap can be far too wide: by 1 to 3 eV in the monoxides from MnO to NiO (Liu et al., 2020, J. Phys.: Condens. Matter 32, 015502). In our tests it is 0.7 eV too wide in TiO₂, whose shell is empty, and in LiCoO₂, whose cobalt has no moment, it is 6.5 eV where HSE06 gives 4.2.", "Where Nb has a partly filled d or f shell, its levels are less sure, since its structures and spins come from semilocal functionals, and a hybrid too can misplace such a shell.", "This Nb has no valence electron left to give once the defect's charge is −1, so at +1 the further holes are on the host's atoms. Only the nearest neighbours are listed, so longer bonds may be left out.", "The remaining notes are on the crystal's structure and ground state.", "In a wide-gap oxide of Ti, V, Nb, Ta, Mo or W, the gap in r²SCAN is typically 0 to 15% below the measured edge of absorption, by our tests."], "caution": "Some of these results are doubtful; see the notes after them.", "values": {"host_band_gap_eV": 7.39, "stable_charges": [2, 1, -1], "transition_levels": [{"charges": "+2/+1", "above_valence_band_eV": 2.93, "below_conduction_band_eV": 4.46}, {"charges": "+1/-1", "above_valence_band_eV": 3.0, "below_conduction_band_eV": 4.38}]}, "structure": {"cell": {"a": 13.296, "b": 9.591, "c": 9.686}, "sites": [["Sc", "8d", 0.119, 0.2492, 0.0349], ["Mo", "4c", 0, 0.9753, 0.25], ["Mo", "8d", 0.1447, 0.3968, 0.3804], ["O", "8d", 0.0275, 0.3231, 0.4225], ["O", "8d", 0.0592, 0.13, 0.8749], ["O", "8d", 0.0909, 0.0824, 0.1706], ["O", "8d", 0.1402, 0.4216, 0.9074], ["O", "8d", 0.1709, 0.3638, 0.2049], ["O", "8d", 0.2386, 0.3226, 0.4859]], "relaxed_in": "r²SCAN", "starting_structure": "a calculated one from the Materials Project"}, "ground_state": {"method": "r²SCAN", "program": "our DFT code", "energy_above_hull_meV_per_atom": 0, "magnetic_order": "none"}, "notes_on_the_results": {"notes": ["Charges from +3 to −1 were calculated, in a supercell of 68 atoms whose images lie 9.6 Å apart. There, at one mean-value k-point, away from Γ, VASP relaxed 19 defect structures with PBEsol, and then, with r²SCAN, the best at each charge that the defect held. A relaxation stops, often at its first step in the second functional, once it is predicted to gain under 4 meV more in the first or 8 meV in the second, and that gain is counted. One that runs out of steps may have up to 50 meV left. The size correction (after Kumagai and Oba) uses a static permittivity of 8.4 to 9.1 by axis. Of two sites it is on the one that is lowest at a charge of −1, by 0.04 eV in PBEsol. Its other charges were started only there, and on another site its levels may differ.", "As the Fermi level rises through the gap, the defect's charge goes from +2 to +1, then −1. (+2/+1) lies 2.93 eV above the valence-band top and 4.46 eV below the conduction-band bottom. (+1/−1) lies 3.00 eV above the valence-band top and 4.38 eV below the conduction-band bottom. It takes more than one electron at once (negative U), and there the charge 0 lies 0.27 eV higher.", "Counting from the valence-band top, the study from r²SCAN's energies, in HSE06's gap of 5.1 eV, has (+2/−1) at 1.38 eV. That puts (+2/−1) 3.76 eV below HSE06's conduction-band bottom.", "At a charge of −1, it has 4 O at 1.86 Å, where Mo had 4 O at 1.76 Å. At a charge of +1, it has 5 O at 1.80 to 2.11 Å, where Mo had 4 O at 1.76 Å, and lies 1.0 Å off the site, and one O atom has moved 1.6 Å off its site, and two O have formed a bond of 1.53 Å. At a charge of +2, with one unpaired electron and 94% of the atoms' spin on two O, it has 5 O at 1.78 to 2.13 Å, where Mo had 4 O at 1.76 Å, and lies 1.2 Å off the site, and one O atom has moved 1.5 Å off its site, and two O have formed a bond of 1.35 Å.", "At a charge of 0, DD-RSH-CAM leaves a force of 3.4 eV/Å, net of any in the perfect cell, on an atom of a localised state that misses being stable by 0.27 eV, so that state might gain up to some tenths of an eV by relaxing."]}, "run_times": {"this_property": ["Our DFT code, r²SCAN DFPT permittivity and Born charges with their ground state (68 atoms, 8 k-points, further k-points of its own for the field's response): 3.2 min on 16 vCPUs (Intel Xeon).", "Our DFT code, RPA@r²SCAN dielectric matrix at one q-point with its ground state (68 atoms, 1 k-point, 5,153 empty bands, 100 eV screening cutoff): 6.6 min on 16 vCPUs (AMD EPYC).", "Our DFT code, DD-RSH-CAM single point (68 atoms, 4 k-points): 3.0 min on 32 vCPUs (AMD EPYC).", "Our DFT code, DD-RSH-CAM's screened stand-in single point with band energies (68 atoms, 4 k-points, bands at 4 k-points): 14 min on 32 vCPUs (AMD EPYC).", "Our DFT code, r²SCAN single point (68 atoms, 8 k-points): 30 s on 4 vCPUs (Intel Xeon 6975P-C).", "Our DFT code, HSE06 single point with band energies (68 atoms, 4 k-points, bands at 4 k-points): 8.2 min on 32 vCPUs (AMD EPYC).", "Our DFT code, r²SCAN single point with band energies (68 atoms, 3×3×3 k-mesh, bands at 4 k-points): 43 s on 4 vCPUs (AMD EPYC 9R45).", "Our DFT code, r²SCAN DFPT Γ-point phonons, permittivity and Born charges with their ground state (68 atoms, 8 k-points, further k-points of its own for the field's response): 12 s on one H100 GPU.", "pydefect, finite-size charge corrections, 24 runs: 2 to 3 s each on 4 vCPUs (AMD EPYC), summing to 51 s.", "Its runs, timed or not, include those on the perfect crystal, and the semilocal search for the defect's structures."]}}